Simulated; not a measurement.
{"formula": "ZnAuTe2", "space_group": "I-42d", "property": "Bader charges", "method": {"name": "r²SCAN+rVV10, with Bader's analysis of the density", "program": "our DFT code", "known_error": "In our tests on over 100 crystals, our DFT code's and VASP's mean charges of an element differed by 0.01 e in the median, and by about 0.3 e at most, in perchlorates, where our DFT code's match a calculation with all the electrons."}, "notes": ["A Bader charge is not an oxidation state: in a salt it's usually smaller, and in an alloy it also counts how the atoms share the space.", "Our own script averages the atoms' charges, and gives any maximum of the density on a bond between two like atoms of a non-metal or metalloid to those atoms.", "Electrons between the atoms, as in an electride, count as an atom's unless the density has a maximum there.", "The values leave out spin–orbit coupling."], "values": {"mean_charges_e": {"Zn": 0.53, "Au": -0.24, "Te": -0.14}, "mean_basin_volumes_Å3": {"Zn": 17.1, "Au": 28.0, "Te": 34.9}}, "structure": {"cell": {"a": 6.163, "c": 12.099}, "sites": [["Zn", "4a", 0, 0, 0], ["Au", "4b", 0, 0, 0.5], ["Te", "8d", 0.241, 0.25, 0.125]], "relaxed_in": "r²SCAN+rVV10", "starting_structure": "a calculated one from the Alexandria database"}, "ground_state": {"method": "r²SCAN+rVV10", "program": "our DFT code", "energy_above_hull_meV_per_atom": 132, "magnetic_order": "none"}, "run_times": {"this_property": ["Our DFT code, r²SCAN+rVV10 single point with Bader charges (8 atoms, 392 k-points): 67 s on 4 vCPUs (Intel Xeon)."]}}